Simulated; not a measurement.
{"formula": "Zn2SnGeAs4", "space_group": "I-4", "property": "Pockels effect", "method": {"name": "r²SCAN perturbation theory for χ⁽²⁾, the Raman tensors, the Born charges and the vibrations at Γ, in a clamped cell at 0 K and at low optical frequency", "program": "The DFT code, with our own scripts for combining those by Veithen, Gonze and Ghosez's formula", "known_error": "The error of these figures isn't known, since our tests against measurement counted no such run."}, "notes": ["The values leave out spin–orbit coupling."], "caution": "Some of these results are doubtful; see the notes after them.", "structure": {"cell": {"a": 5.768, "c": 11.494}, "sites": [["Zn", "2a", 0, 0, 0], ["Zn", "2c", 0, 0.5, 0.25], ["Sn", "2b", 0, 0, 0.5], ["Ge", "2d", 0, 0.5, 0.75], ["As", "8g", 0.236, 0.2392, 0.8698]], "relaxed_in": "r²SCAN", "starting_structure": "a calculated one from the Open Quantum Materials Database"}, "values": {"largest_r_pm_per_V": null, "largest_n3r_pm_per_V": null, "largest_n3r_over_the_permittivity_along_the_field_pm_per_V": null}, "ground_state": {"method": "r²SCAN", "program": "dft", "energy_above_hull_meV_per_atom": 6, "magnetic_order": "none"}, "notes_on_the_results": {"notes": ["This run failed a check, so its figures are only in these notes, as calculated, and aren't given as values. In r²SCAN the least direct gap is only 0.48 eV, which is too small for us to rely on a response of third order.", "The electrons' response keeps r²SCAN's own gap, which is about 0.5 eV on its k-mesh, though a mesh can miss the band edges. The cell is clamped, as above its acoustic resonances, so the part that a piezoelectric strain adds is left out.", "r in pm/V, with its electrons' and its ions' parts in brackets, and x, y and z along a, b and c: r₆₃ = +4.15 (+5.56, −1.41), r₄₁ = +4.09 (+5.47, −1.38), r₅₁ = +0.39 (+0.42, −0.03), r₁₃ = +0.35 (+0.42, −0.07), and symmetry gives the rest.", "The largest coefficient for any polarisation of the light and direction of the field is 4.77 pm/V, for light polarised at θ = 55° from z and φ = 43° from x, and a field at θ = 54° from z and φ = 42° from x. The clamped permittivity along that field is 15.7.", "Of that coefficient, taken as positive, the electrons give +6.37 pm/V and the ions −1.60. The ions' largest parts come from the vibrations at 257 cm⁻¹ (−0.61 pm/V, with its kinetic energy 51% on Ge and 45% on As), 257 cm⁻¹ (−0.32 pm/V, with 49% on As and 45% on Ge) and 232 cm⁻¹ (−0.30 pm/V, with 62% on As, 24% on Sn and 13% on Zn).", "The electrons' refractive index n at low frequency is 3.697 for light polarised across c and 3.726 along it. A field E changes the refractive index n by −n³rE/2.", "The product n³r reaches 243 pm/V, for about the same light and field as r.", "The ratio of n³r to the clamped permittivity along the field reaches 15.5 pm/V, for about the same light and field as r.", "The remaining notes are on the crystal's structure and ground state.", "In r²SCAN, a gap as narrow as this crystal's is often half the real one, or less."]}, "run_times": {"this_property": ["r²SCAN DFPT Raman tensors and χ⁽²⁾ with their ground state (8 atoms, 4×4×4 k-mesh, 9×9×9 k-mesh for the density and further k-points of its own for the field's response): 25 min on 16 vCPUs (AMD EPYC).", "r²SCAN DFPT Γ-point phonons, permittivity and Born charges with their ground state (8 atoms, 200 k-points, further k-points of its own for the field's response): 2.3 min on 16 vCPUs (AMD EPYC).", "Together these used 7.3 vCPU-hours."]}}